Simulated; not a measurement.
{"subject": "A step of wet etching: the Si–H bond of SiH₂(GeH₃)–H, attacked in water by H₂O₂ with HF, as an oxidant, with 3 further water molecules", "context": "The cluster is a free molecule that stands for one site of SiGe, with no lattice to hold it. The etchant is met in mixtures of HF and H₂O₂. Clusters and etchants are crossed systematically, so this needn't be a workable etch, and one step's rate isn't a film's etch rate.", "cluster_smiles": "[GeH3][SiH2:1][H:2]", "etchant_smiles": "[OH:3][OH:4].F", "numbered_atoms": "1 is the centre, 2 leaves it, and 3 or an atom like it attacks, and parts from 4. Protons on N, O, S and halogens are free to move, so the names are of the starting forms.", "total_charge": 0, "method": {"search": "A learned potential (OrbMol-v2), with a correction for the solvent that we fitted to DFT, searched at random for the complexes, intermediates and saddles, with protons passing directly or by way of the other molecules. It kept only paths on which the named etchant breaks the named bond, though a water may bind the centre too, and which leave the cluster's other bonds whole. So an attack by another of the molecules, on another bond or on a capping group may be faster. Most of that search ran on a quicker network that we taught to copy the potential, which then refined the lowest. All structures are closed shells, so no path by way of radicals, or of the solid's own electrons and holes, was searched.", "structures_and_vibrations": "B3LYP-D4 in PySCF, in a C-PCM continuum of water with SMD's radii (but at least 2 Å for metals), then converged the lowest candidates, followed each saddle downhill to both its ends by relaxations in short steps, and gave the vibrations, by differences of its forces. Its basis is def2-SVP on H to F, and def2-TZVP on heavier atoms without the main groups' f functions, with diffuse functions on N, chalcogens and halogens. Every structure, vibration and energy here is from DFT or beyond. ", "energies": "Final energies are single points by PySCF, in the def2-TZVPD basis with density fitting, in SMD's continuum of water at 25 °C, with SMD18's radii for Br and I and at least 2 Å for each metal. Elements past Kr have def2's scalar-relativistic core potentials, and there is no other relativity, no spin–orbit coupling and no counterpoise correction. The second continuum is C-PCM, with 1.2 times the van der Waals radii (1.32 Å for H, and at least 2.4 Å for metals) and no surface tensions. The values in a vacuum are on the same structures. There most ions with two or more negative charges don't bind their last electrons, which only the basis holds in. CCSD(T) is a composite estimate of its basis limit in a vacuum, with ωB97M-V's solvation energy added: Hartree–Fock in quadruple zeta, MP2's correlation extrapolated from triple and quadruple zeta (both by PySCF), and Psi4's DLPNO-CCSD(T) less its local MP2 in triple zeta, with its normal cut-offs, but for a tight one on pairs and looser ones on triples. The bases are jun-cc-pV(n+d)Z for H, B to F and Al to Cl, cc-pwCVnZ for the d block, and aug-cc-pwCVnZ less its highest diffuse shell for the heavier p block, with core potentials from Cu on. The d block's outer cores and the heavier p block's d shells are correlated, and other cores are frozen. On 14 small reactions of ours, the local approximation was 0.014 eV (0.6% of their mean size) from canonical CCSD(T) on average, and at most 0.04 eV (3%), and bound every complex a little too weakly.", "charges_and_bond_orders": "Charges, Wiberg's bond orders (both in intrinsic atomic orbitals) and frontier levels are ωB97M-V's in SMD. Atoms are numbered by their lines in that point's own structure, and angles are in degrees.", "free_energies": "A free energy adds to each method's energy the zero-point and thermal terms of a rigid rotor and harmonic oscillator, with Grimme's free-rotor entropy for soft modes, at 1 mol/L. Each state is the lowest arrangement that was found for it, with no symmetry number or entropy of conformers, so values are for one bond. Changes of conformer and of hydrogen bonds, the moves of protons away from an intermediate's centre or within the reactants' and products' complexes, and a metal's uptake of water are all taken to be fast.", "barriers_and_rates": "The barrier is the largest rise in free energy along the path, from the separate reactants, their complex, or any intermediate that is reached before that rise's top. B3LYP-D4, with estimated thermal terms, judges which minima off the path are so reached. But where such a minimum seemed deep enough to raise the barrier, and its way in lay within about 30 kJ/mol of that top, ωB97M-V at 25 °C settles it for all methods. Every method's barrier is along the path that is lowest by ωB97M-V, which needn't be its own lowest. Rates are Eyring's, with no tunnelling or recrossing. The continuum is that of pure water at 25 °C at every temperature, which is a rough stand-in for a hot or concentrated bath, and its own entropy is counted in the energy. Bringing molecules together costs a gas's entropy here, so a barrier from the separate reactants probably grows too fast with temperature, by roughly 15 kJ/mol in 100 K, and these rates give no reliable activation energy."}, "known_errors": "These calculations missed their check against measurements, in every method. On 31 measured rates of molecules in water, ωB97M-V's barriers are 13 kJ/mol (17%) off on average, which is over a hundredfold in rate. It orders 49 of 53 clearly different pairs of molecules' rates rightly, but its differences are about as far off as the measured ones are large. Against 19 etch rates of Si, Ge and their compounds, each taken as one site's barrier, it's 27 kJ/mol (30%) off, and orders only 16 of 21 clear pairs rightly, so it doesn't predict selectivities. Its 22 activation energies are 30 kJ/mol (51%) too low on average. No molecule tested an oxidation, fluoride's attack on Si, or any bond of Si or Ge but Si–O, and nothing tested HfO₂, ZrO₂, a low-k film or any III–V compound but AlN. For Si–Si and Si–H bonds, ωB97M-V's barriers are 4 kJ/mol (5%) off on average against five etch rates of silicon, in baths with no oxidant. In our oxidations by peroxides, ωB97M-V is on average 14 kJ/mol (about 12% of the barrier) above CCSD(T) at 100 highest saddles whose O–O is over 1.7 Å, by up to 49, but on average level with it at 292 shorter ones. So a barrier with a long O–O is probably too high, and its choice between two mechanisms with unlike O–O lengths is unreliable. The products' complex is the lowest oxidised form that was found, which may lie further steps beyond the last saddle. In our own tests, three new searches in place of the one, with an earlier and less thorough way of following them up, moved 102 barriers by 4 kJ/mol (6%) on average, 13 of them by over 10, and by at most 26. Converging and vibrating the structures again in a triple-zeta basis on every atom moved 21 smaller cases' barriers by 1.2 kJ/mol (1.4%) on average, and by at most 4. The forces leave out the grid's response. Adding it, on a finer grid, moved 34 structures' free energies by 0.3 kJ/mol on average (0.4% of a typical barrier), and by at most 3.", "separate_reactants": {"about": "The zero of every level is the cluster alone at 1 mol/L, and the etchant together with its waters at 1 mol/L, each in the continuum. That leaves out the coming together of HF and H₂O₂ from a dilute bath, whose free energy is +10 kJ/mol by ωB97M-V at 1 mol/L, from three waters round each.", "cluster": {"centre": "Si1", "centre's_charge": 0.43, "centre's_neighbours": [{"atoms": "Si1–H3", "group": "H, which leaves", "length_ang": 1.486, "bond_order": 0.96, "charge": -0.13}, {"atoms": "Si1–Ge2", "group": "GeH₃", "length_ang": 2.39, "bond_order": 1.01, "charge": 0.23, "angle_from_the_leaving_atom": 110}, {"atoms": "Si1–H4", "group": "H", "length_ang": 1.486, "bond_order": 0.96, "charge": -0.13, "angle_from_the_leaving_atom": 109}, {"atoms": "Si1–H5", "group": "H", "length_ang": 1.486, "bond_order": 0.96, "charge": -0.13, "angle_from_the_leaving_atom": 109}], "highest_filled_eV": -10.049, "lowest_empty_eV": 1.314}, "etchant_with_its_waters": {"molecules": "H₂O₂ + HF + 3 H₂O", "highest_filled_eV": -10.851}}, "mechanism": "oxidation in several steps", "lowest_path_found": [{"point": "the reactants' complex", "molecules": "GeSiH₆ + H₂O₂ + HF + 3 H₂O", "free_energy_at_25_C_kJ_per_mol": {"ωB97M-V": 26.0, "PBE0-D3(BJ)": 24.4, "r²SCAN-D4": 26.9, "LC-ωPBE-D3(BJ)": 23.1, "ωB97M-V in C-PCM": 36.4}, "energy_without_thermal_terms_by_ωB97M-V_kJ_per_mol": -16.8, "centre": "Si2", "centre's_charge": 0.43, "centre's_neighbours": [{"atoms": "Si2–H3", "group": "H, which leaves", "length_ang": 1.485, "bond_order": 0.96, "charge": -0.13}, {"atoms": "Si2–Ge1", "group": "GeH₃", "length_ang": 2.39, "bond_order": 1.01, "charge": 0.22, "angle_from_the_leaving_atom": 111}, {"atoms": "Si2–H13", "group": "H", "length_ang": 1.484, "bond_order": 0.96, "charge": -0.13, "angle_from_the_leaving_atom": 109}, {"atoms": "Si2–H14", "group": "H", "length_ang": 1.487, "bond_order": 0.96, "charge": -0.13, "angle_from_the_leaving_atom": 108}]}, {"point": "saddle 1", "what": "Between the two ends of its descents, Si2–O4 forms, H16 moves from O9 to O5, H18 moves from O7 to F6, H19 moves from O4 to O7 and H22 moves from F6 to O9.", "unstable_mode_per_cm": "70i", "that_mode_mostly_changes": ["Si2–O4"], "free_energy_at_25_C_kJ_per_mol": {"PBE0-D3(BJ)": 108.7, "r²SCAN-D4": 100.1, "LC-ωPBE-D3(BJ)": 116.9, "ωB97M-V in C-PCM": 119.2}, "energy_without_thermal_terms_by_ωB97M-V_kJ_per_mol": 69.3, "centre": "Si2", "centre's_charge": 0.57, "centre's_neighbours": [{"atoms": "Si2–H3", "group": "H, which leaves", "length_ang": 1.486, "bond_order": 0.92, "charge": -0.16}, {"atoms": "Si2–Ge1", "group": "GeH₃", "length_ang": 2.446, "bond_order": 0.89, "charge": 0.11, "angle_from_the_leaving_atom": 100}, {"atoms": "Si2–O4", "group": "O(O)", "length_ang": 2.233, "bond_order": 0.2, "charge": -0.54, "hydrogen_bonds_accepted": 1, "angle_from_the_leaving_atom": 75}, {"atoms": "Si2–H13", "group": "H", "length_ang": 1.483, "bond_order": 0.93, "charge": -0.16, "angle_from_the_leaving_atom": 118}, {"atoms": "Si2–H14", "group": "H", "length_ang": 1.483, "bond_order": 0.93, "charge": -0.16, "angle_from_the_leaving_atom": 118}], "other_changing_bonds": [{"atoms": "O5–H16", "length_ang": 1.071, "bond_order": 0.57}, {"atoms": "F6–H18", "length_ang": 1.08, "bond_order": 0.47}, {"atoms": "O7–H18", "length_ang": 1.29, "bond_order": 0.35}, {"atoms": "O7–H19", "length_ang": 1.023, "bond_order": 0.67}, {"atoms": "O9–H16", "length_ang": 1.414, "bond_order": 0.26}]}, {"point": "intermediate 1", "what": "an adduct", "molecules": "GeSiH₈O₂ + HF + 3 H₂O", "free_energy_at_25_C_kJ_per_mol": {"ωB97M-V": 106.7, "PBE0-D3(BJ)": 101.2, "r²SCAN-D4": 91.4, "LC-ωPBE-D3(BJ)": 111.9, "ωB97M-V in C-PCM": 112.1}, "energy_without_thermal_terms_by_ωB97M-V_kJ_per_mol": 65.6, "centre": "Si2", "centre's_charge": 0.63, "centre's_neighbours": [{"atoms": "Si2–H3", "group": "H, which leaves", "length_ang": 1.493, "bond_order": 0.89, "charge": -0.18}, {"atoms": "Si2–Ge1", "group": "GeH₃", "length_ang": 2.486, "bond_order": 0.83, "charge": 0.06, "angle_from_the_leaving_atom": 95}, {"atoms": "Si2–O4", "group": "O(O)", "length_ang": 2.013, "bond_order": 0.3, "charge": -0.53, "hydrogen_bonds_accepted": 1, "angle_from_the_leaving_atom": 78}, {"atoms": "Si2–H13", "group": "H", "length_ang": 1.487, "bond_order": 0.92, "charge": -0.17, "angle_from_the_leaving_atom": 121}, {"atoms": "Si2–H14", "group": "H", "length_ang": 1.488, "bond_order": 0.91, "charge": -0.18, "angle_from_the_leaving_atom": 120}], "imaginary_modes_counted_as_real_per_cm": ["22i"]}, {"point": "saddle 2", "what": "Between the two ends of its descents, H3–O4 forms, Si2–H3 breaks and O4–O5 breaks.", "unstable_mode_per_cm": "554i", "that_mode_mostly_changes": ["H3–O4", "O4–O5"], "free_energy_at_25_C_kJ_per_mol": {"ωB97M-V": 141.0, "PBE0-D3(BJ)": 125.4, "r²SCAN-D4": 96.5, "LC-ωPBE-D3(BJ)": 160.1, "ωB97M-V in C-PCM": 142.9}, "energy_without_thermal_terms_by_ωB97M-V_kJ_per_mol": 97.7, "centre": "Si2", "centre's_charge": 0.69, "centre's_neighbours": [{"atoms": "Si2–H3", "group": "H, which leaves", "length_ang": 1.543, "bond_order": 0.71, "charge": -0.14}, {"atoms": "Si2–Ge1", "group": "GeH₃", "length_ang": 2.471, "bond_order": 0.83, "charge": 0.09, "angle_from_the_leaving_atom": 92}, {"atoms": "Si2–O4", "group": "O(O)", "length_ang": 1.846, "bond_order": 0.42, "charge": -0.52, "hydrogen_bonds_accepted": 1, "angle_from_the_leaving_atom": 64}, {"atoms": "Si2–H13", "group": "H", "length_ang": 1.489, "bond_order": 0.91, "charge": -0.18, "angle_from_the_leaving_atom": 123}, {"atoms": "Si2–H14", "group": "H", "length_ang": 1.49, "bond_order": 0.91, "charge": -0.19, "angle_from_the_leaving_atom": 122}], "other_changing_bonds": [{"atoms": "H3–O4", "length_ang": 1.819, "bond_order": 0.16}, {"atoms": "O4–O5", "length_ang": 1.647, "bond_order": 0.75}]}, {"point": "the products' complex", "molecules": "GeSiH₆O + HF + 4 H₂O", "free_energy_at_25_C_kJ_per_mol": {"ωB97M-V": -396.0, "PBE0-D3(BJ)": -396.5, "r²SCAN-D4": -396.0, "LC-ωPBE-D3(BJ)": -401.2, "ωB97M-V in C-PCM": -389.3}, "energy_without_thermal_terms_by_ωB97M-V_kJ_per_mol": -448.0, "centre": "Si2", "centre's_charge": 0.9, "centre's_neighbours": [{"atoms": "Si2–H3", "group": "H(O), which leaves", "length_ang": 2.3, "bond_order": 0, "charge": 0.39}, {"atoms": "Si2–Ge1", "group": "GeH₃", "length_ang": 2.392, "bond_order": 0.97, "charge": 0.17}, {"atoms": "Si2–O5", "group": "OH", "length_ang": 1.664, "bond_order": 0.75, "charge": -0.9, "hydrogen_bonds_accepted": 1}, {"atoms": "Si2–H13", "group": "H", "length_ang": 1.486, "bond_order": 0.91, "charge": -0.17}, {"atoms": "Si2–H14", "group": "H", "length_ang": 1.488, "bond_order": 0.91, "charge": -0.17}]}], "barrier": {"at_25_C_kJ_per_mol": {"ωB97M-V": 141.0, "PBE0-D3(BJ)": 125.4, "r²SCAN-D4": 100.1, "LC-ωPBE-D3(BJ)": 160.1, "ωB97M-V in C-PCM": 142.9}, "range_over_the_methods_kJ_per_mol": 60.0, "that_range_as_percent_of_ωB97M-V's_barrier": 43, "by_ωB97M-V_it_runs": "from the separate reactants to saddle 2", "its_parts_by_ωB97M-V_kJ_per_mol": {"energy_in_a_vacuum": 115.5, "the_continuum": -17.9, "zero_point_energy": -2.5, "thermal_enthalpy": 0.9, "minus_T_times_entropy": 45.0}, "the_same_rise_by_the_structures'_B3LYP-D4_kJ_per_mol": 129.5}, "rates": [{"celsius": 25, "barrier_by_ωB97M-V_kJ_per_mol": 141.0, "log10_of_the_rate_per_second_with_1_mol_per_L_of_etchant_with_its_parts_together": {"ωB97M-V": -11.9, "PBE0-D3(BJ)": -9.2, "r²SCAN-D4": -4.7, "LC-ωPBE-D3(BJ)": -15.2, "ωB97M-V in C-PCM": -12.2}}, {"celsius": 80, "barrier_by_ωB97M-V_kJ_per_mol": 150.0, "log10_of_the_rate_per_second_with_1_mol_per_L_of_etchant_with_its_parts_together": {"ωB97M-V": -9.3, "PBE0-D3(BJ)": -7.0, "r²SCAN-D4": -3.3, "LC-ωPBE-D3(BJ)": -12.1, "ωB97M-V in C-PCM": -9.6}}], "another_path": {"mechanism": "oxidation in one step", "points": ["the reactants' complex", {"point": "saddle 3", "what": "Between the two ends of its descents, Si2–O5 forms, H3–O5 forms, Si2–H3 breaks, O4–O5 breaks, H16 moves from O5 to F6, H21 moves from F6 to O8, H22 moves from O8 to O9 and H23 moves from O9 to O4.", "unstable_mode_per_cm": "782i", "that_mode_mostly_changes": ["H3–O5", "Si2–H3", "O4–O5"], "free_energy_at_25_C_kJ_per_mol": {"ωB97M-V": 165.0, "PBE0-D3(BJ)": 138.7, "r²SCAN-D4": 101.8, "LC-ωPBE-D3(BJ)": 183.3, "ωB97M-V in C-PCM": 172.6}, "energy_without_thermal_terms_by_ωB97M-V_kJ_per_mol": 120.9, "centre": "Si2", "centre's_charge": 0.5, "centre's_neighbours": [{"atoms": "Si2–H3", "group": "H, which leaves", "length_ang": 1.571, "bond_order": 0.66, "charge": -0.03}, {"atoms": "Si2–Ge1", "group": "GeH₃", "length_ang": 2.391, "bond_order": 1.0, "charge": 0.24, "angle_from_the_leaving_atom": 108}, {"atoms": "Si2–O5", "group": "OH(O)", "length_ang": 2.899, "bond_order": 0.12, "charge": -0.41, "hydrogen_bonds_accepted": 0, "angle_from_the_leaving_atom": 12}, {"atoms": "Si2–H13", "group": "H", "length_ang": 1.486, "bond_order": 0.95, "charge": -0.12, "angle_from_the_leaving_atom": 103}, {"atoms": "Si2–H14", "group": "H", "length_ang": 1.482, "bond_order": 0.96, "charge": -0.12, "angle_from_the_leaving_atom": 106}], "other_changing_bonds": [{"atoms": "H3–O5", "length_ang": 1.405, "bond_order": 0.27}, {"atoms": "O4–O5", "length_ang": 1.741, "bond_order": 0.64}, {"atoms": "O4–H23", "length_ang": 1.034, "bond_order": 0.64}, {"atoms": "O5–H16", "length_ang": 1.053, "bond_order": 0.62}, {"atoms": "F6–H16", "length_ang": 1.415, "bond_order": 0.22}, {"atoms": "O9–H23", "length_ang": 1.526, "bond_order": 0.2}]}, "the products' complex"], "barrier_at_25_C_kJ_per_mol": {"ωB97M-V": 165.0, "PBE0-D3(BJ)": 138.7, "r²SCAN-D4": 101.8, "LC-ωPBE-D3(BJ)": 183.3, "ωB97M-V in C-PCM": 172.6}}, "net_reaction": {"about": "That bond's reaction with the neutral reagent, between separate molecules in the continuum with no explicit water, each at 1 mol/L but for water, which is pure. The path's own products may differ from these, as by taking up water. Against eight measured equilibria, ωB97M-V's net reactions are 28 kJ/mol (109%) too favourable for the four in which HF replaces a borate's OH, and 6 (47%) off on average for the rest.", "smiles": "OO + [SiH3][GeH3] >> O + O[SiH2][GeH3]", "free_energy_at_25_C_kJ_per_mol": {"ωB97M-V": -407.2, "PBE0-D3(BJ)": -400.9, "r²SCAN-D4": -403.2, "LC-ωPBE-D3(BJ)": -407.7, "CCSD(T)": -419.1, "ωB97M-V in C-PCM": -404.7}, "energy_without_thermal_terms_by_ωB97M-V_kJ_per_mol": -424.7}, "starts_in_the_search": 7912, "series": ["Si–H, with H or GeH₃ on the centre, in which what changes is the number of GeH₃ groups on the centre", "Si(GeH₃)–H, with H or OH on the centre, in which what changes is the number of OH groups on the centre", "Si(GeH₃)–H, with H or F on the centre, in which what changes is the number of F groups on the centre", "SiH₂(GeH₃)–H with each etchant"], "structures_ang": {"the separate cluster": ["Si -0.064 -1.006 -0.659", "Ge 0.063 0.990 0.649", "H -1.444 -1.201 -1.174", "H 0.865 -0.924 -1.816", "H 0.305 -2.189 0.162", "H -0.323 2.220 -0.197", "H 1.495 1.201 1.182", "H -0.896 0.911 1.854"], "the reactants' complex": ["Ge 1.183 -0.988 1.568", "Si 0.408 -2.796 0.212", "H 1.526 -3.376 -0.575", "O -0.907 0.570 -1.780", "O -0.655 1.976 -1.966", "F -1.987 2.082 1.893", "O 0.263 2.740 0.442", "O 1.532 -0.440 -2.210", "O -2.479 0.262 0.391", "H 2.202 -1.499 2.607", "H 1.883 0.096 0.721", "H 0.016 -0.325 2.325", "H -0.657 -2.346 -0.720", "H -0.154 -3.862 1.085", "H -0.318 2.265 -1.069", "H 1.933 -0.043 -3.000", "H -2.204 1.295 1.275", "H -0.476 2.573 1.064", "H 0.952 2.109 0.705", "H 2.110 -0.171 -1.478", "H -0.008 0.157 -1.925", "H -2.308 -0.593 0.817", "H -1.855 0.313 -0.382"], "saddle 1": ["Ge -4.176 0.719 1.318", "Si -1.985 0.562 0.242", "H -1.467 1.925 0.528", "O 0.046 0.632 -0.683", "O 0.428 -0.631 -1.316", "F 3.854 0.917 -0.399", "O 1.977 0.697 1.030", "O 1.129 -2.043 0.727", "O 2.554 -0.109 -2.490", "H -4.123 1.021 2.845", "H -5.030 -0.580 1.214", "H -5.099 1.832 0.740", "H -2.411 0.246 -1.143", "H -1.417 -0.572 1.010", "H 1.932 -0.243 1.294", "H 1.328 -0.409 -1.854", "H 1.648 -2.844 0.546", "H 3.019 0.821 0.279", "H 1.182 0.782 0.392", "H 0.366 -2.341 1.250", "H 0.690 -1.257 -0.546", "H 3.123 0.315 -1.800", "H 2.432 0.559 -3.184"], "intermediate 1": ["Ge -4.155 0.760 1.196", "Si -1.890 0.540 0.197", "H -1.421 1.893 0.617", "O -0.013 0.584 -0.528", "O 0.361 -0.664 -1.192", "F 3.827 0.941 -0.508", "O 2.081 0.656 1.088", "O 1.255 -2.065 0.777", "O 2.358 -0.066 -2.506", "H -4.195 0.992 2.743", "H -5.096 -0.476 1.008", "H -5.024 1.941 0.651", "H -2.366 0.297 -1.190", "H -1.508 -0.666 0.980", "H 2.051 -0.297 1.306", "H 1.225 -0.400 -1.798", "H 1.803 -2.830 0.537", "H 3.074 0.820 0.226", "H 1.247 0.772 0.538", "H 0.546 -2.419 1.340", "H 0.698 -1.281 -0.441", "H 2.980 0.357 -1.864", "H 2.161 0.610 -3.176"], "saddle 2": ["Ge -4.033 1.004 1.226", "Si -1.982 0.229 0.087", "H -1.292 1.592 0.302", "O -0.266 0.377 -0.579", "O 0.421 -0.915 -1.336", "F 3.625 1.248 -0.274", "O 1.826 0.569 1.153", "O 1.449 -2.171 0.743", "O 2.425 0.183 -2.471", "H -3.816 1.445 2.704", "H -5.163 -0.069 1.302", "H -4.712 2.236 0.557", "H -2.608 -0.157 -1.208", "H -1.704 -0.943 0.965", "H 1.887 -0.406 1.254", "H 1.222 -0.461 -1.809", "H 2.147 -2.815 0.544", "H 2.859 0.958 0.373", "H 1.017 0.667 0.587", "H 0.805 -2.648 1.292", "H 0.805 -1.442 -0.562", "H 2.932 0.638 -1.761", "H 2.155 0.883 -3.087"], "the products' complex": ["Ge -2.507 0.008 -0.675", "Si -1.281 -1.521 0.696", "H 0.358 -1.569 -0.917", "O 1.890 1.584 0.532", "O 0.198 -1.879 0.023", "F 1.456 1.540 -1.794", "O -0.380 2.197 1.882", "O 2.432 -0.932 1.288", "O 0.618 -0.938 -2.420", "H -2.718 -0.567 -2.092", "H -1.768 1.355 -0.815", "H -3.895 0.284 -0.058", "H -1.038 -0.942 2.043", "H -2.058 -2.776 0.878", "H 1.058 1.807 1.030", "H -0.607 1.474 2.487", "H 1.644 1.561 -0.733", "H -1.110 2.212 1.241", "H 3.224 -1.311 0.878", "H 1.669 -1.374 0.841", "H 2.144 0.663 0.825", "H 0.899 -0.008 -2.255", "H -0.230 -0.867 -2.886"], "saddle 3": ["Ge -0.966 2.084 2.181", "Si -1.090 -0.250 2.685", "H -0.021 -0.991 1.803", "O 1.307 -2.080 -0.827", "O 0.499 -1.468 0.589", "F -1.212 -0.168 -0.624", "O -0.805 -2.089 -2.346", "O 0.392 1.732 -1.420", "O 2.520 0.080 -1.462", "H -1.264 2.893 3.458", "H 0.450 2.426 1.686", "H -1.992 2.446 1.095", "H -0.674 -0.589 4.072", "H -2.394 -0.884 2.378", "H 0.540 -2.180 -1.495", "H -0.223 -0.908 0.066", "H -0.641 -1.774 -3.249", "H -1.129 -1.298 -1.838", "H 2.895 0.068 -2.356", "H 0.469 2.365 -0.689", "H -0.275 1.061 -1.107", "H 1.785 0.755 -1.486", "H 1.826 -1.233 -1.113"]}, "run_times": ["search by a learned potential (OrbMol-v2) plus a model of solvation, 2 runs (15 to 23 atoms): 381 to 1,671 s each on 16 vCPUs (AMD EPYC).", "convergence of saddles, with the descents to their ends, by B3LYP-D4 in C-PCM water, in PySCF, 7 runs (23 atoms): 265 to 2,115 s each on 8 vCPUs (AMD EPYC, Intel Xeon).", "relaxation of the lowest candidates by B3LYP-D4 in C-PCM water, in PySCF, 4 runs (23 atoms): 82 to 940 s each on 8 vCPUs (AMD EPYC, Intel Xeon).", "vibrations by B3LYP-D4 in C-PCM water, in PySCF, 6 runs (23 atoms): 433 to 597 s each on 16 vCPUs (AMD EPYC, Intel Xeon).", "search by a learned potential (OrbMol-v2) plus a model of solvation, 4 runs (3 to 9 atoms): 10 to 60 s each on 4 vCPUs (AMD EPYC).", "relaxation of the lowest candidates by B3LYP-D4 in C-PCM water, in PySCF, 5 runs (3 to 15 atoms): 14 to 128 s each on 4 vCPUs (AMD EPYC).", "vibrations by B3LYP-D4 in C-PCM water, in PySCF, 5 runs (3 to 15 atoms): 7 to 336 s each on 4 vCPUs (AMD EPYC).", "def2-TZVPD single points in PySCF, in four functionals in SMD water, and in ωB97M-V also in C-PCM and a vacuum, 11 runs (3 to 23 atoms): 18 to 839 s each on 4 vCPUs (AMD EPYC, Intel Xeon)."]}